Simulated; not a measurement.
{"formula": "LaSi2P6", "space_group": "Cmc2_1", "property": "point defect", "of": {"defect": "S on P's site", "site": ["P", "8b", 0.2053, 0.1233, 0.0386]}, "method": {"name": "HSE06 supercell at one k-point, with the atoms held where r²SCAN left them after a search in PBEsol, and corrected for its size", "program": "VASP 6.6.1, with our DFT code for the band gap and the permittivities, and pydefect 0.10.1 for the correction", "known_error": "Twenty donors' levels were 0.13 eV from measured ones on average, but the eight deeper than 0.1 eV were 0.3 off and the worst 1.2."}, "notes": ["Charges from +1 to −1 were calculated, in a supercell of 72 atoms whose images lie 10.2 Å apart. There, at one mean-value k-point, away from Γ, VASP relaxed 13 defect structures with PBEsol, and then, with r²SCAN, the best at each charge that the defect held. A relaxation stops, often at its first step in the second functional, once it is predicted to gain under 4 meV more in the first or 8 meV in the second, and that gain is counted. One that runs out of steps may have up to 50 meV left. The size correction (after Kumagai and Oba) uses a static permittivity of 13.4 to 15.2 by axis. Of three sites it is on the one that is lowest at a charge of +1, by 0.75 and 1.69 eV in PBEsol. Its other charges were started only there, and on another site its levels may differ. Of the 16 sites that P has, only three were calculated.", "Only the nearest neighbours are listed, so longer bonds may be left out."], "caution": "Some of these results are doubtful; see the notes after them.", "structure": {"cell": {"a": 10.183, "b": 28.373, "c": 10.474}, "sites": [["La", "4a", 0, 0.0413, 0], ["La", "4a", 0, 0.234, 0.4611], ["La", "4a", 0, 0.31, 0.9804], ["La", "4a", 0, 0.4187, 0.575], ["Si", "8b", 0.1608, 0.0807, 0.3981], ["Si", "8b", 0.1707, 0.4336, 0.2164], ["Si", "8b", 0.1712, 0.1785, 0.1899], ["Si", "8b", 0.1772, 0.1649, 0.8569], ["P", "4a", 0, 0.0429, 0.2981], ["P", "4a", 0, 0.0774, 0.7182], ["P", "4a", 0, 0.1554, 0.7239], ["P", "4a", 0, 0.2267, 0.1732], ["P", "4a", 0, 0.3173, 0.6979], ["P", "4a", 0, 0.3455, 0.3666], ["P", "4a", 0, 0.4257, 0.9362], ["P", "4a", 0, 0.4683, 0.113], ["P", "8b", 0.1537, 0.0478, 0.5964], ["P", "8b", 0.1553, 0.3547, 0.223], ["P", "8b", 0.1604, 0.458, 0.8238], ["P", "8b", 0.1653, 0.2669, 0.6898], ["P", "8b", 0.1995, 0.4707, 0.4014], ["P", "8b", 0.2035, 0.156, 0.3953], ["P", "8b", 0.2053, 0.1233, 0.0386], ["P", "8b", 0.2063, 0.2415, 0.8851]], "relaxed_in": "r²SCAN", "starting_structure": "a calculated one from the Materials Project"}, "values": {"host_band_gap_eV": 1.46, "stable_charges": [1, -1], "further_charges_may_be_stable": true, "transition_levels": [{"charges": "+1/-1", "above_valence_band_eV": 1.3, "below_conduction_band_eV": 0.15}]}, "ground_state": {"method": "r²SCAN", "program": "our DFT code", "energy_above_hull_meV_per_atom": 0, "magnetic_order": "none"}, "notes_on_the_results": {"notes": ["VASP then ran HSE06 on two of the defect's structures and on the perfect cell, with the atoms held. Those are the states that were stable in r²SCAN or might become so, and the hybrid hasn't tested any other charge. The valence-band top is the perfect cell's highest level, moved by r²SCAN's step from its k-point to the true top, and the gap of 1.5 eV is HSE06's by our DFT code.", "As the Fermi level rises through the gap, the defect's charge goes from +1 to −1. (+1/−1) lies 1.30 eV above the valence-band top and 0.15 eV below the conduction-band bottom. It takes more than one electron at once, but there the charge 0 lies 0.09 eV higher by a hydrogen-like estimate, so near that a negative U isn't shown.", "Counting from the valence-band top, the study from r²SCAN's energies, in the same gap, has (+1/−1) at 1.26 eV.", "At a charge of +1, it has 2 Si at 2.25 Å, where P had 2 Si at 2.26 Å. At a charge of −1, it has 1 Si at 2.12 Å, where P had 2 Si at 2.26 Å (of which 1 Si is now 3.08 Å away), and lies 0.8 Å off the site.", "Much of the conduction-band bottom lies on La, whose 4f levels r²SCAN misplaces, so the defect's levels are less sure than usual.", "The remaining notes are on the crystal's structure and ground state.", "At its size, the gap in r²SCAN is typically 20 to 40% too narrow, by our tests, and can be under half the real one."]}, "run_times": {"this_property": ["Our DFT code, r²SCAN single point (72 atoms, 15 k-points): 26 s on 16 vCPUs (AMD EPYC).", "Our DFT code, HSE06 single point with band energies (72 atoms, 6 k-points, bands at 3 k-points): 45 min on 32 vCPUs (AMD EPYC).", "Our DFT code, r²SCAN single point with band energies (72 atoms, 15 k-points, bands at 4 k-points): 34 s on 16 vCPUs (AMD EPYC).", "Our DFT code, r²SCAN DFPT Γ-point phonons, permittivity and Born charges with their ground state (72 atoms, 3×3×3 k-mesh, further k-points of its own for the field's response): 34 min on 16 vCPUs (AMD EPYC).", "pydefect, finite-size charge corrections, 14 runs: 3 s each on 4 vCPUs (AMD EPYC), summing to 42 s.", "Its runs, timed or not, include those on the perfect crystal, and the semilocal search for the defect's structures."]}}